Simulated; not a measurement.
{"formula": "Zr6NiSn2H10", "space_group": "P-62c", "property": "optical response and colour of a metal", "method": {"name": "r²SCAN", "program": "dft", "known_error": "In our tests on 21 metals, its reflectance near 633 nm missed the measured one by 4 percentage points in the median, but by 19 to 28 in copper, TiN and AuAl₂, and in an earlier test by 38 in VN."}, "notes": ["The spectrum is that of independent particles, without local fields or spin–orbit coupling. The free electrons' damping isn't calculated, but taken as 0.1 eV. The transitions between bands are smeared by 0.1 eV, and their lifetimes, which would smooth peaks and dips, are left out.", "A reflectance is a flat surface's at normal incidence, and the colour is that of its mirror reflection in daylight. They and ε are means over polarisations. The film is free-standing and has that mean ε, and the sunlight is AM1.5G. The sphere is far smaller than the wavelength, and a value for a range is a mean over photon energy.", "The lowest plasmon is taken as the first energy at which ε₁ rises through zero with an ε₂ under 2, or under 5 if that zero is sharp. The strongest peak of energy loss can lie far higher. Over 8 eV ε₁ often grazes zero, so the plasmon can be many eV wide, and another zero could have counted. Its energy hasn't been tested against measurement."], "values": {"unscreened_plasma_energy_of_free_electrons_eV": 1.57, "least_unscreened_plasma_energy_over_polarisations_eV": 1.51, "polarisation_of_plasmon_and_onset": "along c", "lowest_plasmon_eV": 18.09, "interband_onset_eV": null, "reflectance_percent": {"450 nm": 48, "550 nm": 49, "633 nm": 51, "650 nm": 51}, "permittivity_at_633_nm": {"ε1": 2.3, "ε2": 19}, "interband_ε2": {"0.5 eV": 71, "0.75 eV": 52, "1 eV": 37, "1.25 eV": 30, "1.5 eV": 25, "2 eV": 19, "3 eV": 14, "5 eV": 8.2}, "colour_CIELAB": {"L*": 76, "a*": 1, "b*": 1, "C*": 1}, "sunlight_absorbed_by_an_opaque_piece_percent": 45, "daylight_through_a_10_nm_film_percent": 26, "width_of_hyperbolic_range_eV": 0.0, "absorption_of_a_small_sphere_in_water_um2_per_um3": {"400 to 700 nm": 15, "700 to 1350 nm": 5.4}, "mean_interband_ε2_from_800_to_2500_nm": 41}, "structure": {"cell": {"a": 8.138, "c": 7.321}, "sites": [["Zr", "6g", 0.2579, 0, 0], ["Zr", "6h", 0.0486, 0.6328, 0.25], ["Ni", "2b", 0, 0, 0.25], ["Sn", "4f", "1/3", "2/3", 0.5408], ["H", "2a", 0, 0, 0], ["H", "6g", 0.7269, 0, 0], ["H", "6h", 0.1032, 0.4014, 0.25], ["H", "6h", 0.2366, 0.1173, 0.25]], "relaxed_in": "r²SCAN", "starting_structure": "a calculated one from the Materials Project"}, "ground_state": {"method": "r²SCAN", "program": "dft", "energy_above_hull_meV_per_atom": 102, "magnetic_order": "none"}, "notes_on_the_results": {"notes": ["The free electrons' plasma energy is 1.57 eV (1.5 across c and 1.7 along c). The plasmon is given for light polarised along c, where the crystal conducts best. That polarisation's ε₁ first rises through zero at 0.47 eV, but with an ε₂ of 71 that is too damped to count as a plasmon. The lowest zero that is sharp, or has little loss, is the plasmon at 18.09 eV.", "For light polarised along c, the ε₂ of the transitions between bands is already over 1 at 0.3 eV, the lowest energy that is looked at, so no onset is given. A clear window, in which it stays under 1 just above the plasmon, is looked for only where the plasmon lies under 5 eV.", "At 633 nm, depending on the polarisation, it reflects 52% across c and 49% along c, a contrast of 3 points.", "The absorption of a small sphere of it in water has no strong, clear peak between 0.5 and 5 eV, but rises to 60 μm² per μm³ by 5 eV. The sphere's plasmon needs ε₁ near −3.5 and a small ε₂.", "From 1.04 eV to 1.84 eV, ε₁ is negative for one polarisation and positive for another, and that is the widest of several such stretches. But to count as hyperbolic it has to be larger in size than ε₂ in both, and no such range is 0.05 eV wide. Within that stretch it comes nearest at 1.76 eV, where ε is 2.9 + 19i across c and −2.6 + 16i along c."]}, "run_times": {"this_property": ["r²SCAN single point with independent-particle optics (38 atoms, 162 k-points, 337 bands, k·p interpolation between the k-points): 88 s on 16 vCPUs (AMD EPYC)."]}}